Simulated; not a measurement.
{"formula": "TlFeO2Br2", "space_group": "Pmm2", "property": "relaxed structure and formation energy", "method": {"name": "r²SCAN+U+rVV10 (U = 2.5 eV on Fe)", "program": "our DFT code", "known_error": "On oxides and halides with a U in our tests, it missed measured formation enthalpies by 0.03 eV per atom and volumes by 2% on average. Its competing phases and elements may have used any of our builds. Put on one zero, their energies agreed within 0.13 meV per atom in nine of ten, but about one magnetic run in fifty ended in another state."}, "notes": ["The values with spin–orbit coupling rest on a further run, with no atom moved and the spins started along c. All the others leave it out. In our tests on six compounds, our DFT code and VASP differed by 0.01 eV per atom on average in the coupling's effect on the formation energy.", "The hull is built from a list of measured and predicted phases of these elements, in the same method. Most of those were relaxed by a learned potential and then loosely by DFT, which in a few left the potential's cell as it was.", "The energies of the metals with a U, and of O₂, F₂ and Cl₂, each have a shift that is fitted to measured formation enthalpies.", "A label such as O1 counts that element's sites, in the structure's order.", "Our list of phases has no other structure of this formula, so none was compared.", "Its gap is called direct or indirect in the zone of the magnetic cell, which is twice as large as the crystal's primitive cell and folds its bands.", "In our tests on oxides, the gap in r²SCAN with a U missed measured ones by 0.5 eV on average, and was about as often too wide as too narrow.", "r²SCAN+U+rVV10 can choose the wrong magnetic order, or give one to a crystal that really has none."], "structure": {"cell": {"a": 3.6, "b": 3.882, "c": 8.664}, "sites": [["Tl", "1a", 0, 0, 0], ["Fe", "1d", 0.5, 0.5, 0.2377], ["O", "1b", 0, 0.5, 0.105], ["O", "1c", 0.5, 0, 0.1812], ["Br", "1b", 0, 0.5, 0.4496], ["Br", "1c", 0.5, 0, 0.7675]], "relaxed_in": "r²SCAN+U+rVV10 (U = 2.5 eV on Fe)", "before_relaxation": {"source": "a calculated one from the Open Quantum Materials Database", "space_group": "Pmm2", "cell": {"a": 3.602, "b": 3.964, "c": 8.796}, "sites": [["Tl", "1a", 0, 0, 0], ["Fe", "1d", 0.5, 0.5, 0.234], ["O", "1b", 0, 0.5, 0.1023], ["O", "1c", 0.5, 0, 0.1795], ["Br", "1b", 0, 0.5, 0.443], ["Br", "1c", 0.5, 0, 0.7672]]}}, "values": {"formation_energy_eV_per_atom": -0.938, "energy_above_hull_meV_per_atom": 156, "band_gap_eV": 1.75, "gap_is_direct": false, "least_direct_gap_eV": 1.98, "density_g_per_cm3": 6.2, "volume_Å3_per_atom": 20.18, "magnetic_order": "antiferromagnetic", "kind_of_order_is_decided_in_this_method": true, "net_moment_μB_per_formula_unit": 0.0, "formation_energy_with_spin_orbit_eV_per_atom": -0.925, "band_gap_with_spin_orbit_eV": 1.67, "dimensions_of_bonding": 2, "is_polar": true, "nearest_neighbours_Å": {"Fe–O": 2.0, "Tl–O": 2.14, "Fe–Br": 2.57, "Tl–Br": 2.7}, "neighbours": {"Tl": "4 O (2 at 2.14 and 2 at 2.39 Å) and 2 Br at 2.70 Å", "Fe": "4 O (2 at 2.00 and 2 at 2.14 Å) and 2 Br at 2.57 Å", "O1": "2 Fe at 2.14 Å and 2 Tl at 2.14 Å", "O2": "2 Fe at 2.00 Å (152° apart) and 2 Tl at 2.39 Å", "Br1": "2 Fe at 2.57 Å (89° apart)", "Br2": "2 Tl at 2.70 Å (84° apart)"}, "shortest_distances_of_other_pairs_Å": {"Tl–Fe": 3.35, "Tl–Tl": 3.6, "Fe–Fe": 3.6}, "lowest_mixture_of_other_formulas": [{"formula": "Fe2O3", "space_group": "R-3c", "share_of_atoms": 0.417, "formation_energy_eV_per_atom": -1.715, "structure_is_from": "the Materials Project"}, {"formula": "TlBr3", "space_group": "C2/m", "share_of_atoms": 0.333, "formation_energy_eV_per_atom": -0.577, "structure_is_by_analogy": true}, {"formula": "TlOBr", "space_group": "Pmmn", "share_of_atoms": 0.25, "formation_energy_eV_per_atom": -0.748, "structure_is_by_analogy": true}], "energy_above_that_mixture_meV_per_atom": 156}, "notes_on_the_results": {"notes": ["DFT reaches this structure both by itself and after a learned potential has taken the relaxation's first steps. No distortion of lower symmetry was looked for, except any that an order of spins or orbitals brings, so the crystal may be unstable against one.", "Through its 4 O and 2 Br, Tl shares edges with 2 Tl and 4 Fe, and corners with 2 Tl (Tl–O–Tl 130°). Through its 4 O and 2 Br, Fe shares edges with 4 Tl and 2 Fe, and corners with 2 Fe (Fe–O–Fe 152°).", "The strongest bonds, judged by their lengths, form layers, and the shortest contact between those is Br–Br at 3.82 Å.", "The formation energy is relative to hcp Tl, Fe's fitted energy, O₂'s fitted energy and solid Br₂.", "Occupations of the d shells' natural orbitals, out of 1 for each spin, with U = 2.5 eV on Fe: Fe, majority 1.00 × 4, 0.99 and minority 0.29, 0.28, 0.13, 0.09, 0.07."]}, "run_times": {"relaxation_and_ground_state": ["The learned potential PET-OMat, first guess at the structure, which DFT may not use (6 atoms): 11 s on 4 vCPUs (AMD EPYC).", "Our DFT code, r²SCAN+U+rVV10 single point, 14 runs: from 8 s (6 atoms, 80 k-points, light settings) to 18 s (12 atoms, 48 k-points, spin-polarised, light settings) on 4 vCPUs (Intel Xeon), summing to 3.3 min.", "Our DFT code, r²SCAN+U+rVV10 relaxation, 3 runs (6 atoms, spin-polarised): from 16 s (80 k-points, 2 steps) to 51 s (72 k-points, 9 steps) on 4 vCPUs (Intel Xeon), summing to 94 s.", "Our DFT code, r²SCAN+U+rVV10 relaxation, 3 runs (spin-polarised): from 10 s (6 atoms, 294 k-points, 2 steps) to 20 s (12 atoms, 192 k-points, 2 steps) on 16 vCPUs (Intel Xeon), summing to 41 s.", "Our DFT code, r²SCAN+U+rVV10 single point with band energies, 2 runs (12 atoms, 192 k-points, spin-polarised): 13 s (bands at 9 k-points) and 43 s (bands at 66 k-points) on 16 vCPUs (Intel Xeon).", "Our DFT code, r²SCAN+U+rVV10 single point with band energies (12 atoms, 32 k-points, bands at 11 k-points, spin-polarised): 23 s on 4 vCPUs (Intel Xeon).", "Our DFT code, r²SCAN+U+rVV10+SOC single point with band energies (12 atoms, 32 k-points, bands at 11 k-points): 19 s on 16 vCPUs (Intel Xeon).", "Together these used 53 vCPU-minutes."]}}